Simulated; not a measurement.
{"formula": "MgPtSb", "space_group": "F-43m", "property": "plasma frequency and Fermi velocity", "method": {"name": "r²SCAN", "program": "The DFT code and BoltzTraP2 26.3.1", "known_error": "In our tests on 28 metals, its plasma frequencies missed the measured ones by 13% in the median and were mostly too high, most of all in the magnets Fe and FeSn, at 1.7 and 2.6 times the measured."}, "notes": ["BoltzTraP2 interpolated the bands from 120 irreducible k-points. The sums over the Fermi surface are at 300 K, without spin–orbit coupling. The plasma frequency is Drude's, unscreened. All electrons are taken to have one mean free path λ, which isn't calculated. Correlations that make electrons heavier are left out."], "structure": {"cell": {"a": 6.293}, "sites": [["Mg", "4a", 0, 0, 0], ["Pt", "4c", 0.25, 0.25, 0.25], ["Sb", "4b", 0.5, 0.5, 0.5]], "relaxed_in": "r²SCAN", "starting_structure": "a calculated one from the Materials Project"}, "values": {"plasma_frequency_eV": 6.35, "rms_fermi_velocity_1e5_m_per_s": 8.94, "resistivity_times_mean_free_path_1e-16_ohm_m2": 11.4}, "ground_state": {"method": "r²SCAN", "program": "dft", "energy_above_hull_meV_per_atom": 0, "magnetic_order": "none"}, "run_times": {"this_property": ["r²SCAN single point with band energies, 3 runs (3 atoms, 9×9×9 k-mesh): from 6 s (bands at 56 k-points) to 16 s (bands at 320 k-points) on 4 vCPUs (Intel Xeon), summing to 31 s.", "BoltzTraP2, band interpolation and Boltzmann transport, 2 runs (3 atoms, 3 bands): 6 s (56 irreducible k-points) and 6 s (120 irreducible k-points) on 4 vCPUs (AMD EPYC).", "Together these used 2.9 vCPU-minutes."]}}